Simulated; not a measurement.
{"material": "amorphous Ge₂₈La₂₆Nb₂₆Pb₂₀ oxide", "family": "optical oxide films and glasses", "design": {"base": "Ge", "second": "La", "second_percent": 26, "third": "Nb", "third_percent": 26, "fourth": "Pb", "fourth_percent": 20}, "nominal_atomic_percent": {"Ge": 10.0, "La": 9.29, "Nb": 9.29, "O": 64.29, "Pb": 7.14}, "method": "One cell of this glass, which learned potentials quenched from the melt and DFT then relaxed. One cell's values scatter about the glass's. Springs kept the hot anions from pairing. So fast a quench leaves more disorder than a real glass has, and the composition may really crystallise or unmix. VASP then calculated the cells in r²SCAN+rVV10 at one k-point, without spin. A cell counts as relaxed if no force is over 0.15 eV/Å. A learned potential proposes how the ions follow a strain or a field, and directions in which it slides are pinned. That can leave one cell's modulus a fifth too high. The moduli are Voigt's averages, an upper bound. Neighbours are counted within 1.32 times the cation's usual distance to its three nearest anions, and their means are over the cations. The mean bond length averages each kind of bond's median. The formation energy is from the elements' crystals and molecules, whose runs had their own cutoff and k-meshes, with no correction. The electrons' responses are plain r²SCAN's. The spectrum is of independent electrons on a finer mesh, with the empty bands raised by HSE06's shift. Tauc's line is fitted where α is 30,000 to 200,000 per cm, and no gap is given where it ends well below the cells' lowest transitions. The index is at 633 nm, from ε∞ in a finite field, with that spectrum's dispersion.", "check_against_measurements": {"summary": "Against measurements on dense films and bulk glasses of oxides and oxynitrides, this method's mean error, and its root-mean-square error in a change, were: density 1% low and 5% (45 cases); Young's modulus 18% low and 21% (29 cases); index 1% high and 3% (34 cases); dielectric constant κ 3% low and 37% (76 cases); Tauc gap 13% low and 23% (31 cases, and 1 with no value). Over amorphous materials of all sorts, they were 1% high and 2% for 50 bond lengths, and 1% high and 13% for 53 coordination numbers. No formation energy or thermal conductivity was compared.", "properties": {"density": {"bar": "met", "least_change_taken_as_resolved": "12%"}, "Young's modulus": {"bar": "missed, with an error in a change of 21% (23% among films), against a bar of 11% and 64% for predicting no change", "least_change_taken_as_resolved": "26%"}, "refractive index": {"bar": "missed, with an error in a change of 4.1% among films, against a bar of 3.5% and 19% for predicting no change", "least_change_taken_as_resolved": "7%"}, "dielectric constant κ": {"bar": "missed, with an error in a change of 37% (45% among films), against a bar of 15% and 90% for predicting no change", "least_change_taken_as_resolved": "57%"}, "Tauc gap": {"bar": "missed, with an error in a change of 23%, against a bar of 9% and 39% for predicting no change", "least_change_taken_as_resolved": "26%"}, "mean bond length": {"bar": "missed, with an error in a change of 2.7% among films, against a bar of 2% and 22% for predicting no change", "least_change_taken_as_resolved": "4%"}, "mean coordination number": {"bar": "missed, with an error in a change of 13% (15% among films), against a bar of 10% and 69% for predicting no change", "least_change_taken_as_resolved": "17%"}}}, "atoms_in_the_cell": {"Ge": 10, "La": 9, "Nb": 9, "O": 63, "Pb": 7}, "density_g_per_cm3": 5.903, "mean_coordination": 5.629, "mean_bond_length_angstrom": 2.212, "formation_energy_ev_per_atom": -2.581, "static_dielectric_constant": 19.791, "refractive_index": 2.082, "tauc_gap_ev": 4.211, "electronic_dielectric_constant": 4.152, "hse06_gap_between_levels_at_gamma_ev": 4.052, "failures": ["It gave no elastic constants. They came out unstable, which this method's noise can cause."], "structure_from_the_learned_potential": {"cubic_cell_side_angstrom": 11.472, "positions_angstrom": {"Ge": [[0.314, 2.35, 0.589], [3.115, 10.226, 5.593], [6.58, 10.382, 2.018], [4.329, 5.9, 9.138], [0.042, 8.445, 0.597], [9.769, 10.225, 5.912], [0.339, 6.42, 3.945], [5.55, 9.422, 4.375], [9.351, 5.332, 5.854], [10.815, 11.311, 11.123]], "La": [[7.096, 1.107, 4.91], [3.546, 2.177, 2.182], [2.989, 6.889, 6.01], [2.688, 8.937, 2.494], [2.291, 9.248, 9.325], [9.968, 1.455, 7.686], [11.295, 11.218, 3.386], [8.193, 1.451, 0.156], [2.029, 5.583, 0.624]], "Nb": [[8.556, 3.929, 3.1], [6.596, 1.695, 8.515], [11.252, 6.323, 8.613], [3.705, 1.857, 5.767], [4.54, 11.425, 11.219], [0.856, 3.29, 3.731], [0.945, 3.878, 6.842], [5.181, 5.812, 2.58], [5.427, 3.862, 10.972]], "O": [[0.336, 6.418, 2.218], [2.85, 0.376, 6.465], [3.88, 8.679, 4.662], [1.45, 7.644, 4.425], [0.11, 2.701, 5.622], [6.44, 6.906, 1.755], [6.193, 0.395, 1.199], [0.365, 9.467, 1.983], [3.666, 6.78, 2.018], [5.539, 3.208, 9.16], [0.68, 0.969, 10.976], [7.707, 9.435, 1.122], [9.636, 0.269, 9.904], [2.305, 2.052, 4.298], [2.771, 9.169, 6.963], [2.082, 4.121, 2.616], [4.957, 9.614, 11.273], [10.513, 4.913, 7.1], [8.587, 9.278, 6.786], [6.564, 8.144, 4.927], [1.418, 5.661, 7.524], [0.448, 2.916, 8.317], [9.474, 6.718, 8.762], [8.169, 2.445, 9.143], [7.691, 0.873, 7.157], [7.836, 6.013, 6.345], [10.204, 2.982, 0.267], [10.454, 9.433, 4.553], [10.695, 10.714, 7.381], [4.881, 2.021, 4.242], [6.766, 4.632, 3.396], [0.33, 8.086, 8.53], [7.076, 10.599, 3.72], [1.663, 7.939, 0.14], [5.148, 9.487, 2.605], [8.895, 5.29, 1.876], [3.387, 11.456, 1.212], [2.059, 10.55, 4.201], [1.73, 3.246, 0.111], [3.425, 4.684, 10.076], [2.811, 3.346, 6.622], [8.126, 2.207, 2.653], [10.044, 0.134, 1.182], [8.754, 3.829, 5.102], [6.258, 0.509, 9.895], [4.473, 2.15, 11.357], [0.017, 9.746, 10.722], [9.48, 0.396, 5.238], [9.976, 7.671, 0.435], [3.59, 7.449, 9.323], [7.097, 3.565, 0.114], [3.356, 11.374, 9.801], [4.929, 10.803, 5.356], [5.308, 1.879, 6.871], [1.05, 4.997, 4.873], [4.66, 4.371, 1.364], [0.151, 5.616, 10.272], [5.732, 5.722, 10.27], [4.712, 5.787, 7.439], [4.616, 5.794, 4.426], [10.599, 3.682, 3.189], [0.753, 1.807, 2.23], [10.13, 6.345, 4.619]], "Pb": [[2.614, 2.409, 9.582], [9.633, 9.236, 8.923], [8.798, 7.648, 2.532], [6.894, 7.91, 7.064], [6.569, 8.031, 11.136], [6.012, 4.584, 5.779], [9.344, 5.173, 11.121]]}}, "structure_relaxed_by_dft": {"cubic_cell_side_angstrom": 11.403, "positions_angstrom": {"Ge": [[0.318, 2.345, 0.57], [3.071, 10.144, 5.566], [6.546, 10.351, 2.004], [4.342, 5.903, 9.098], [0.015, 8.331, 0.614], [9.674, 10.124, 5.869], [0.292, 6.394, 3.888], [5.523, 9.355, 4.358], [9.258, 5.261, 5.835], [10.773, 11.221, 11.057]], "La": [[7.083, 1.144, 4.842], [3.538, 2.157, 2.165], [2.938, 6.806, 5.908], [2.691, 8.935, 2.418], [2.268, 9.186, 9.267], [9.933, 1.44, 7.609], [11.199, 11.142, 3.369], [8.158, 1.427, 0.145], [2.078, 5.553, 0.601]], "Nb": [[8.516, 3.912, 3.074], [6.576, 1.676, 8.458], [11.165, 6.283, 8.571], [3.689, 1.81, 5.727], [4.528, 11.353, 11.144], [0.863, 3.265, 3.716], [0.959, 3.857, 6.814], [5.178, 5.794, 2.582], [5.416, 3.853, 10.907]], "O": [[0.301, 6.387, 2.152], [2.795, 0.361, 6.447], [3.842, 8.627, 4.609], [1.393, 7.628, 4.368], [0.121, 2.673, 5.592], [6.439, 6.902, 1.762], [6.114, 0.452, 1.233], [0.33, 9.397, 1.974], [3.662, 6.773, 2.02], [5.548, 3.198, 9.089], [0.702, 0.955, 10.895], [7.715, 9.472, 1.091], [9.589, 0.239, 9.83], [2.289, 2.003, 4.259], [2.747, 9.064, 6.929], [2.095, 4.124, 2.621], [4.98, 9.561, 11.217], [10.449, 4.867, 7.062], [8.44, 9.273, 6.769], [6.524, 8.049, 4.889], [1.418, 5.638, 7.501], [0.464, 2.898, 8.289], [9.376, 6.659, 8.701], [8.152, 2.43, 9.081], [7.664, 0.896, 7.074], [7.751, 5.951, 6.344], [10.134, 2.968, 0.257], [10.3, 9.305, 4.489], [10.634, 10.613, 7.32], [4.866, 2.0, 4.199], [6.721, 4.618, 3.397], [0.295, 8.047, 8.48], [7.054, 10.524, 3.714], [1.661, 7.886, 0.149], [5.133, 9.432, 2.579], [8.836, 5.292, 1.889], [3.339, 11.364, 1.192], [2.02, 10.498, 4.169], [1.748, 3.232, 0.104], [3.445, 4.666, 10.017], [2.823, 3.344, 6.56], [8.077, 2.187, 2.62], [10.006, 0.152, 1.184], [8.658, 3.745, 5.094], [6.245, 0.484, 9.847], [4.454, 2.13, 11.262], [0.011, 9.647, 10.661], [9.453, 0.381, 5.181], [9.849, 7.62, 0.427], [3.654, 7.452, 9.392], [7.078, 3.547, 0.136], [3.338, 11.296, 9.726], [4.882, 10.735, 5.342], [5.263, 1.849, 6.844], [1.023, 4.989, 4.847], [4.641, 4.372, 1.345], [0.149, 5.604, 10.243], [5.772, 5.69, 10.195], [4.69, 5.818, 7.387], [4.562, 5.746, 4.408], [10.53, 3.651, 3.183], [0.766, 1.799, 2.215], [10.005, 6.263, 4.559]], "Pb": [[2.628, 2.369, 9.507], [9.529, 9.179, 8.898], [8.711, 7.677, 2.604], [6.789, 7.846, 7.063], [6.617, 7.991, 11.06], [5.947, 4.538, 5.789], [9.257, 5.196, 11.046]]}}, "run_times": ["melt and quench on the learned potential PET-MAD-S 1.6 (with VASP's single points, to correct its pressure), 6 runs (98 to 101 atoms): 9,077 to 11,689 s each on 4 vCPUs (AMD EPYC).", "r²SCAN+rVV10 relaxation in VASP, 6 runs (98 to 101 atoms): 950 to 5,556 s each on 16 vCPUs (AMD EPYC, Intel Xeon).", "r²SCAN response to a field in VASP, 4 runs (98 atoms): 3,193 to 7,136 s each on 16 vCPUs (AMD EPYC).", "r²SCAN response to a field in VASP (again, by damped steps, as the Born charges had missed their sum rule), 4 runs (98 atoms): 2,745 to 5,713 s each on 16 vCPUs (AMD EPYC, Intel Xeon).", "r²SCAN+rVV10 force constants in VASP, 4 runs (98 atoms): 1,238 to 2,287 s each on 16 vCPUs (AMD EPYC, Intel Xeon).", "r²SCAN+rVV10 elastic constants in VASP, with no result: 3,613 s on 16 vCPUs (Intel Xeon).", "HSE06 levels in VASP, 4 runs (98 atoms): 343 to 973 s each on 16 vCPUs (AMD EPYC, Intel Xeon).", "r²SCAN optical spectrum in VASP, 4 runs (98 atoms): 867 to 1,340 s each on 16 vCPUs (AMD EPYC, Intel Xeon).", "r²SCAN+rVV10 elastic constants in VASP, 5 runs (98 to 101 atoms): 3,415 to 7,649 s each on 16 vCPUs (AMD EPYC)."]}